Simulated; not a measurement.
{"formula": "Mg2In12Sn5", "space_group": "C2/m", "property": "Mössbauer parameters", "of": {"nucleus": "119Sn"}, "method": {"name": "r²SCAN", "program": "dft", "known_error": "In our tests its isomer shifts missed 27 measured ones by 0.12 mm/s on average, and its splittings were typically a quarter off, and too large for tin(II)."}, "notes": ["The parameters are for atoms at rest. Velocities are for the γ ray of 23.87 keV. The splitting has the sign of eQVzz, for the excited level's tabulated quadrupole moment Q of −132 mb (Stone, IAEA, INDC(NDS)-0833, 2021). A site's number counts its element's sites in the structure's order.", "The isomer shift is against CaSnO₃ or SnO₂, from the density at the nucleus by a straight line that is fitted to the measured shifts of 27 sites. How well it ranks similar crystals hasn't been tested.", "Spin–orbit coupling is left out, which can move the gradients at and beside In and Sn. In our tests it moved some heavy elements' by next to nothing, and Bi's in Bi₂Se₃ by over half.", "The remaining notes are on the crystal's structure and ground state.", "r²SCAN puts grey tin, the reference for Sn, about 0.1 eV per atom too far below white tin, the metal (against the real difference in Mehl et al., arXiv:2010.07168). So a metal's formation energy can be about 0.1 eV too high for each Sn atom, as our fit to measured intermetallics also finds, with a wide scatter. That changes its energy above the hull only where elemental Sn is a competing phase."], "caution": "The crystal's structure or ground state is in some doubt; see the notes after the results.", "structure": {"cell": {"a": 18.589, "b": 9.091, "c": 6.077, "beta": 92.52}, "sites": [["Mg", "4g", 0, 0.1912, 0], ["In", "4i", 0.1293, 0, 0.1027], ["In", "4i", 0.489, 0, 0.7436], ["In", "8j", 0.1074, 0.2523, 0.6517], ["In", "8j", 0.153, 0.3207, 0.1888], ["Sn", "2c", 0, 0, 0.5], ["Sn", "4i", 0.2163, 0, 0.6616], ["Sn", "4i", 0.288, 0, 0.213]], "relaxed_in": "r²SCAN", "starting_structure": "a calculated one from the Alexandria database"}, "values": {"sites": {"Sn1": {"isomer_shift_mm_per_s": 2.68, "quadrupole_splitting_mm_per_s": -0.51, "Vzz_1e21_V_per_m2": 5.91, "asymmetry": 0.55, "Vzz_axis": "towards a neighbouring In"}, "Sn2": {"isomer_shift_mm_per_s": 2.58, "quadrupole_splitting_mm_per_s": -1.05, "Vzz_1e21_V_per_m2": 12.7, "asymmetry": 0.1, "Vzz_axis": "at 58° to its shortest bond (to In)"}, "Sn3": {"isomer_shift_mm_per_s": 2.61, "quadrupole_splitting_mm_per_s": -0.3, "Vzz_1e21_V_per_m2": 3.5, "asymmetry": 0.42, "Vzz_axis": "at 68° to its shortest bond (to In)"}}, "mean_isomer_shift_mm_per_s": 2.61}, "ground_state": {"method": "r²SCAN", "program": "dft", "energy_above_hull_meV_per_atom": 79, "magnetic_order": "none"}, "notes_on_the_results": {"notes": ["At Sn1, a coarser mesh of k-points changes the quadrupole splitting by 0.04 mm/s.", "At Sn3, a coarser mesh of k-points changes the quadrupole splitting by 0.03 mm/s.", "By Löwdin's projections, Sn1's valence shell holds 1.59 s and 2.56 p electrons, of which the p orbital along the axis of Vzz holds 0.83 electrons, and the two across it 0.86 each on average; Sn2's valence shell holds 1.49 s and 2.41 p electrons, of which the p orbital along the axis of Vzz holds 0.70 electrons, and the two across it 0.86 each on average; Sn3's valence shell holds 1.50 s and 2.36 p electrons, of which the p orbital along the axis of Vzz holds 0.76 electrons, and the two across it 0.80 each on average. These counts move charge from anions to cations, so they compare only between sites with like neighbours, and to about 0.03 electron. In our tests an imbalance of under 0.2 electron followed the gradient poorly. In a few test crystals an s electron was worth about +3.6 mm/s of shift, and a p electron −0.4.", "The remaining notes are on the crystal's structure and ground state.", "The crystal's relaxation moved far from the starting structure."]}, "run_times": {"this_property": ["r²SCAN single point with electric field gradients, 2 runs (19 atoms): 36 s (192 k-points) and 63 s (384 k-points) on 16 vCPUs (Intel Xeon).", "r²SCAN single point (19 atoms, 192 k-points): 54 s on 16 vCPUs (Intel Xeon).", "Together these used 41 vCPU-minutes."]}}